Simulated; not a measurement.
{"formula": "Cs2TlP", "space_group": "Imm2", "property": "band gap", "method": {"name": "HSE06, without phonons or spin–orbit coupling, but for the values that name the coupling", "program": "dft", "known_error": "In our tests on 27 semiconductors to which it gave under 1 eV, HSE06 missed the measured gap by 0.2 eV on average."}, "notes": ["The change that spin–orbit coupling makes to the gap is from HSE06 made self-consistent with it.", "Coordinates of k are in the reciprocal axes of the conventional cell."], "structure": {"cell": {"a": 4.261, "b": 10.61, "c": 7.428}, "sites": [["Cs", "4d", 0, 0.1834, 0], ["Tl", "2a", 0, 0, 0.4996], ["P", "2b", 0, 0.5, 0.7716]], "relaxed_in": "r²SCAN+rVV10", "starting_structure": "a calculated one from the Alexandria database"}, "values": {"band_gap_eV": 0.88, "gap_type": "indirect", "valence_top_at": "zone-boundary point k = (0, 0.5, 0.5)", "conduction_bottom_at": "zone-boundary point k = (0.5, 0.5, 0)", "least_direct_gap_eV": 1.07, "least_direct_gap_at": "zone-boundary point k = (0, 0.5, 0.5)", "band_gap_with_spin_orbit_eV": 0.9, "least_direct_gap_with_spin_orbit_eV": 1.09}, "ground_state": {"method": "r²SCAN+rVV10", "program": "dft", "energy_above_hull_meV_per_atom": 60, "band_gap_eV": 0.54, "band_gap_with_spin_orbit_eV": 0.56, "magnetic_order": "none"}, "run_times": {"this_property": ["HSE06 single point with band energies (4 atoms, 128 k-points, bands at 1 k-point): 23 s on 16 vCPUs (AMD EPYC).", "HSE06 single point (4 atoms, 32 k-points): 8 s on 16 vCPUs (Intel Xeon).", "HSE06+SOC single point (4 atoms, 32 k-points): 36 s on 16 vCPUs (Intel Xeon).", "Together these used 18 vCPU-minutes."]}}